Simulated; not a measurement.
{"formula": "Sr2ZnIn2", "space_group": "C2/m", "property": "optical response and colour of a metal", "method": {"name": "r²SCAN", "program": "dft", "known_error": "In our tests on 21 metals, its reflectance near 633 nm missed the measured one by 4 percentage points in the median, but by 19 to 28 in copper, TiN and AuAl₂, and in an earlier test by 38 in VN."}, "notes": ["The spectrum is that of independent particles, without local fields or spin–orbit coupling. The free electrons' damping isn't calculated, but taken as 0.1 eV. The transitions between bands are smeared by 0.1 eV, and their lifetimes, which would smooth peaks and dips, are left out.", "A reflectance is a flat surface's at normal incidence, and the colour is that of its mirror reflection in daylight. They and ε are means over polarisations. The film is free-standing and has that mean ε, and the sunlight is AM1.5G. The sphere is far smaller than the wavelength, and a value for a range is a mean over photon energy. The dip is the lowest clear local minimum from 390 to 750 nm, and its place is only rough.", "The lowest plasmon is taken as the first energy at which ε₁ rises through zero with an ε₂ under 2, or under 5 if that zero is sharp. The strongest peak of energy loss can lie far higher. Over 8 eV ε₁ often grazes zero, so the plasmon can be many eV wide, and another zero could have counted. Its energy hasn't been tested against measurement."], "structure": {"cell": {"a": 11.9, "b": 4.804, "c": 12.035, "beta": 118.06}, "sites": [["Sr", "4i", 0.0164, 0, 0.339], ["Sr", "4i", 0.1921, 0, 0.1094], ["Zn", "4i", 0.2767, 0, 0.6542], ["In", "4i", 0.3492, 0, 0.4371], ["In", "4i", 0.488, 0, 0.121]], "relaxed_in": "r²SCAN", "starting_structure": "a calculated one from the Alexandria database"}, "values": {"unscreened_plasma_energy_of_free_electrons_eV": 3.22, "least_unscreened_plasma_energy_over_polarisations_eV": 2.42, "polarisation_of_plasmon_and_onset": "in the direction in which the crystal conducts best", "lowest_plasmon_eV": 10.39, "interband_onset_eV": null, "reflectance_percent": {"450 nm": 51, "550 nm": 53, "633 nm": 58, "650 nm": 59}, "permittivity_at_633_nm": {"ε1": -5.8, "ε2": 16}, "dip_in_reflectance": {"wavelength_nm": 480, "reflectance_percent": 50}, "interband_ε2": {"0.5 eV": 38, "0.75 eV": 25, "1 eV": 23, "1.25 eV": 22, "1.5 eV": 25, "2 eV": 15, "3 eV": 11, "5 eV": 4.1}, "plasmonic_quality_−ε1/ε2_at_633_nm": 0.35, "colour_CIELAB": {"L*": 78, "a*": 3, "b*": 3, "C*": 4}, "sunlight_absorbed_by_an_opaque_piece_percent": 43, "daylight_through_a_10_nm_film_percent": 31, "width_of_hyperbolic_range_eV": 0.0, "absorption_of_a_small_sphere_in_water_um2_per_um3": {"400 to 700 nm": 21, "700 to 1350 nm": 6.1}, "mean_interband_ε2_from_800_to_2500_nm": 25}, "ground_state": {"method": "r²SCAN", "program": "dft", "energy_above_hull_meV_per_atom": 26, "magnetic_order": "none"}, "notes_on_the_results": {"notes": ["The free electrons' plasma energy is 3.22 eV (4.0 along b, 3.1 at 52° from c and 2.4 at 24° from a). The plasmon is given for light polarised in the direction in which the crystal conducts best. With the transitions between bands, the lowest plasmon lies at 10.39 eV, where that polarisation's ε₁ rises through zero and ε₂, with the free electrons' part, is 0.43.", "For light polarised in the direction in which the crystal conducts best, the ε₂ of the transitions between bands is already over 1 at 0.3 eV, the lowest energy that is looked at, so no onset is given. A clear window, in which it stays under 1 just above the plasmon, is looked for only where the plasmon lies under 5 eV.", "At 633 nm, by axis, ε is −10 + 16i nearly perpendicular to the ab plane, −4.6 + 22i at 7° from a and −2.8 + 11i along b. Depending on the polarisation, the reflectance runs from 50 to 65%, a contrast of 15 points.", "The absorption of a small sphere of it in water has no strong, clear peak between 0.5 and 5 eV, but rises to 113 μm² per μm³ by 5 eV. The sphere's plasmon needs ε₁ near −3.5 and a small ε₂.", "From 0.43 eV to 1.71 eV, ε₁ is negative for one polarisation and positive for another, and that is the widest of several such stretches. But to count as hyperbolic it has to be larger in size than ε₂ in both, and no such range is 0.05 eV wide. Within that stretch it comes nearest at 0.62 eV, where ε is −48 + 38i along b and 13 + 32i at 21° from a."]}, "run_times": {"this_property": ["r²SCAN single point with independent-particle optics (10 atoms, 240 k-points, 162 bands, k·p interpolation between the k-points): 50 s on 16 vCPUs (AMD EPYC)."]}}